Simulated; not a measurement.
{"series": "The residual resistivity of Ir (fcc) with P on sites of Ir", "what_changes": "their number", "about": "These values are gathered from the members' own records, and the series may have further members that aren't given here. A pair of members is compared in the methods that have both. The methods disagree on it if two put it in opposite orders, each by more than any stated margin, and it's otherwise too close to tell if one is within that margin. Signs are counted likewise. A percentage is null where the mean size is within the margin. Agreement between methods doesn't show that they're right.", "quantities": [{"quantity": "the residual resistivity, in µΩ·cm", "methods_and_checks": ["The Kubo–Greenwood formula on plane-wave DFT in VASP, with our own extrapolation from an added scattering rate η to none, in three random supercells of about 200 sites, with their atoms at rest after relaxations by a learned potential and then PBEsol. The cells' scatter leaves a value unsure by several per cent or more, in all the methods alike, so close members' order is unsure. We didn't calculate whether a crystal would hold so much disorder. We compared about 680 of our results with about 3 defects for each 100 sites, in PBEsol, with the dilute limit by another method and program, which they needn't match exactly. In hosts with ample carriers, about 530 defects with no spin gave a median of 0.99 times that limit, with four fifths between 0.78 and 1.22 times, and all between 0.3 and 2.5. Another 70 weak scatterers, whose limit is under 5 µΩ·cm, gave 0.8 to 2.3 times, and 34 that were run with spin 0.2 to 1.9. In semimetals and other hosts with few carriers, 46 gave 0.1 to 3.3 times. That leaves out the cases that we call unresolved and ten whose guests lay in another place, and no larger amount was compared. The functionals share these errors, so their spread is no bound on them. This method narrowly passed its lab check on crystals. r²SCAN (or PBEsol, for three with moments) was off by a factor of 1.32 on average, where our limit for passing is 1.35, against the measured residual resistivities of 21 crystals with 2 to 26% of vacancies or solutes. It gave 0.6 to 1.3 times the measured value, but 3.5 times for one nitride whose perfect crystal is unstable. It put in the right order all ten pairs that differ only in amount, and whose measured values differ by over 20%. None had interstitials or exchanged atoms, and none was of NiAl, TiN, Ru, Mo, Rh or Ir."], "members": [{"member": "2.9 for each 100 of all its sites", "note": "Spin–orbit coupling, which these values lack, raised the resistivity of a lone defect of their sort by 15% in our other runs.", "r²SCAN": 14.4, "PBEsol": 14.6, "LDA": 14.5}, {"member": "5.8 for each 100 of all its sites", "note": "Spin–orbit coupling, which these values lack, raised the resistivity of a lone defect of their sort by 15% in our other runs.", "r²SCAN": 30.4, "PBEsol": 30.0, "LDA": 29.8}, {"member": "12.0 for each 100 of all its sites", "note": "Spin–orbit coupling, which these values lack, raised the resistivity of a lone defect of their sort by 15% in our other runs. In the relaxation up to 18 of a cell's atoms on sites moved by over 0.6 Å, so many of its defects may have changed their form, and the name says only how they began. A relaxation stopped early, with forces of up to 0.12 eV/Å and pressures of up to 0.2 GPa.", "r²SCAN": 66.7, "PBEsol": 65.0, "LDA": 64.3}], "agreement": {"margin": 2.0, "all methods": {"on_each_member's_sign": {"agree": 3, "disagree": 0}, "on_each_pair's_order": {"agree": 3, "disagree": 0}}, "PBEsol against r²SCAN": {"on_each_member's_sign": {"agree": 3, "disagree": 0}, "on_each_pair's_order": {"agree": 3, "disagree": 0}, "mean_difference": -0.633, "mean_absolute_difference_as_percent_of_the_mean_size": 2.1, "mean_absolute_difference_in_changes_between_members_as_percent_of_their_mean_size": 3.6}, "LDA against r²SCAN": {"on_each_member's_sign": {"agree": 3, "disagree": 0}, "on_each_pair's_order": {"agree": 3, "disagree": 0}, "mean_difference": -0.967, "mean_absolute_difference_as_percent_of_the_mean_size": 2.8, "mean_absolute_difference_in_changes_between_members_as_percent_of_their_mean_size": 4.8}}}]}